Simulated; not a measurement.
{"property": "capture of carriers at a defect's level", "host": "wurtzite ZnO", "formula": "ZnO", "space_group": "P6_3mc", "defect": "Li on a site of Zn next to a vacancy of O", "symbol": "Li_Zn–v_O", "level": "(+1/0)", "series": ["Capture at the levels of Li_Zn–v_O in wurtzite ZnO", "Capture at the (+1/0) level of Li_Zn in wurtzite ZnO, alone and with a neighbouring defect", "Capture at the (+1/0) level of v_O in wurtzite ZnO, alone and with a neighbouring defect"], "method": "Every value is calculated by DFT, and not measured, in our plane-wave PAW DFT code. Each is under its method's name: the screened hybrid HSE06; DD-r²SCAN, which is r²SCAN with a share of 1/ε∞ = 0.229 of unscreened exact exchange; the middle-range hybrid HISS; or plain r²SCAN, whose gap is too narrow. The cell has 140 sites, on r²SCAN's lattice, with one mean-value k-point and smooth cutoffs centred on 510 eV (HSE06 and HISS) and 540 eV (DD-r²SCAN and r²SCAN). Each charge's start came from a search of many sites, shapes and spins in r²SCAN and HSE06, on an earlier build. HSE06 relaxed those starts. To find two states that a downhill path joins, one charge's structure is then given the other charge and relaxed. Each method relaxed both states at those spins, and followed each along the line through the minima, with closed shells kept unpolarised. Lower electronic states were searched for at both minima's structures, and not at the other points. The points take a looser SCF tolerance than the default, which moved a test's energy by under 0.2 meV. Where the carrier leaves its orbital on the defect, the difference of the two curves is extended as a straight line. Levels have Kumagai and Oba's correction (Phys. Rev. B 89, 195205), and count from that method's own band edges. The ions beyond the cell are added, as a second vibration that a point charge displaces, to the relaxation energies, Huang–Rhys factors, light, barriers and cross-sections. Cross-sections follow Alkauskas, Yan and Van de Walle (Phys. Rev. B 90, 075202), on each method's anharmonic curves. All take HSE06's electron–phonon coupling with the bands within 26 meV of the edge, uncorrected for the cell's charge, and a point charge's Sommerfeld factor at HSE06's harmonic mean mass. That analysis is by our own code. There is no spin–orbit coupling, dispersion term, vibrational entropy or narrowing of the gap by vibrations.", "lab_check": {"result": "This kind missed most of the marks that were set before it was compared with measurements. Only its levels passed. The figures are HSE06's, mostly for Si, Ge and GaN, and no gate oxide or silicon nitride was checked.", "levels": "Passed in HSE06 and DD-r²SCAN, and missed in the other two. 55 of 57 were found, and missed by 0.13 eV on average (10% of the gap), and by up to 0.67. DD-r²SCAN's missed by 0.13, HISS's by 0.18 and r²SCAN's by 0.28. Differences within a host missed by 0.14 eV, which is 90% of their mean size, though those over 0.2 eV had the right sign in 93% of pairs. The only three in oxides (Ga₂O₃ and ZnO) were all about 0.4 eV too shallow (34 to 71% of their depth). HSE06's gaps of GaN and AlN are 8% too narrow, and the other hybrids' 5 to 16% too wide. Oxides' gaps may be further off.", "relaxation_energies": "Missed. 20 were too large by 0.17 eV on average (53% of the measured mean), as an offset and not a factor, and the other hybrids' were larger still. In GaN about 0.07 eV of that comes from how the measured ones are defined. Changes within a host were good to 28%, and those over 0.1 eV had the right sign in 96% of pairs. Ten phonon energies were 37% too low, largely as they leave out the ions beyond the cell.", "light": "Missed. All 16 energies were too low, by 0.45 eV on average (17%; DD-r²SCAN's missed by 12% and HISS's by 11%) and by up to 1.3 in ZnO, though changes over 0.2 eV within a host all had the right sign. Ten widths in GaN were within 11% on average, but their order was unreliable.", "cross_sections": "Missed badly. 30 of 44 got a value. The 16 that release under three times their relaxation energy were off by a median factor of 10, and by up to 10⁵. The other 14 were off by a median factor of about 6,000, and by up to 10¹⁰ or more, nearly all too low, as were all 7 at attractive centres.", "barriers": "Missed. The cross-sections' own had a value for only 11, which missed by 0.02 eV on average, or as much as their size. Of the 16 classical barriers on the curves, 8 were under 0.1 eV, and the rest were 0.12 to 2.3 eV. So a high barrier or a small cross-section here doesn't show that the real capture is slow."}, "known_error": "A random sample, of 69 levels of 25 defects, was repeated in HSE06 in a cell about twice as large, at one k-point. In gaps over 2 eV the levels moved by 0.3% of the gap on average, the relaxation energies by 1.5% of their mean and the barriers by 5% of theirs. In narrower gaps those were 1.3%, 7% and 27%, the last mostly in a few cases. Cross-sections typically moved under twofold, but at worst by over 10⁵ (in Ge). By the later, fuller set of those repeats, about one in nine distances between the minima, and one in seven Huang–Rhys factors, moved by 10% or more. Searching 26 crossings in all coordinates changed their barriers by about 20% of their mean, and lowered 5 by over 0.1 eV. In a small cell, VASP's HSE06 repeated 172 sums of the two relaxation energies to 0.3% of their mean in the wider gaps, and to 0.5% in the narrower. In one more it ended in another electronic state, and was 55% higher. A barrier that rests on an extended curve is rough. Searching 61 defects again, with three times the random moves, found a lower state at 7 of their 183 stable charges (4%).", "definitions": "Q is the mass-weighted distance along the straight line from the higher charge's minimum (x = 0) to the lower's (x = 1). A charge's relaxation energy is its energy at the other's structure above its own minimum. Its phonon energy is from the cell's curvature along Q about that minimum, and its Huang–Rhys factor counts the phonons in its relaxation. A barrier on the curves is the least classical energy at which the two states meet, with the carrier at its band's edge. Tunnelling or a crossing off the line can make a real activation energy far lower, and a repulsive centre's field adds to it. Marcus's is (released − λ)²/4λ, for the mean relaxation energy λ, where the two are within twofold. A capture is inverted if it releases more than the final charge's relaxation energy. Light's energies are vertical ones, between the level and that band's edge. They're given where they lie in the gap and both charges keep the carrier on the defect, and don't show that it glows. A width is at half height, for a Gaussian. It takes one vibration along the line for all those in the cell, and so is narrower than they would give wherever soft and stiff ones both take part. A cross-section is for direct capture by many phonons alone, into one final structure, and is the coefficient over √(3kT/m), with the density-of-states mass. It leaves out capture through excited or hydrogen-like states, other vibrations, Auger capture and light, so a real one can be far larger. The carrier is taken to be in its band, though many oxides trap holes by themselves. A host's atom between the sites, with an empty site beside it, has sometimes just swung aside by about 1 Å, with its bonds whole. A small v is a vacancy.", "notes_with_values_in_HSE06_unless_they_name_another_method": ["Some of these results are doubtful; see the notes after them."], "band_gap_eV": {"HSE06": 2.54, "DD-r²SCAN": 3.35, "HISS": 3.46, "r²SCAN": 1.26}, "level_above_valence_band_eV": {"HSE06": 2.47, "DD-r²SCAN": 2.95, "HISS": 3.13, "r²SCAN": 1.49}, "distance_between_the_minima_u½Å": {"HSE06": 6.5, "DD-r²SCAN": 6.46, "HISS": 6.22, "r²SCAN": 6.92}, "longest_move_of_an_atom_Å": {"HSE06": 0.46, "DD-r²SCAN": 0.46, "HISS": 0.44, "r²SCAN": 0.48}, "part_of_each_relaxation_energy_from_ions_beyond_the_cell_eV": 0.21, "states": [{"charge": 1, "net_spin_μB": 0, "structure_in_HSE06": "One Li lies 0.42 Å from a 4-fold site of Zn, with 3 O at 1.86 to 1.87 Å. A 4-fold site of O is empty, 2.39 Å from the Li.", "relaxation_energy_eV": {"HSE06": 1.32, "DD-r²SCAN": 1.36, "HISS": 1.43, "r²SCAN": 1.18}, "phonon_energy_meV": {"HSE06": 14, "DD-r²SCAN": 15, "HISS": 15, "r²SCAN": 13}, "Huang_Rhys_factor": {"HSE06": 81.0, "DD-r²SCAN": 82.0, "HISS": 82.0, "r²SCAN": 77.0}}, {"charge": 0, "net_spin_μB": 1, "structure_in_HSE06": "One Li lies 0.34 Å from a 4-fold site of Zn, with 3 O at 1.87 to 1.88 Å. A 4-fold site of O is empty, 2.31 Å from the Li.", "relaxation_is_a_rough_one_from_an_extended_curve_in": "HSE06, DD-r²SCAN, HISS and r²SCAN", "relaxation_energy_eV": {"HSE06": 1.01, "DD-r²SCAN": 1.09, "HISS": 1.18, "r²SCAN": 0.94}, "phonon_energy_meV": {"HSE06": 15, "DD-r²SCAN": 15, "HISS": 17, "r²SCAN": 13}, "Huang_Rhys_factor": {"HSE06": 56.0, "DD-r²SCAN": 60.0, "HISS": 62.0, "r²SCAN": 60.0}}], "electron_capture": {"reaction": "Li_Zn–v_O(+1) + e⁻ → Li_Zn–v_O(0)", "centre": "attractive", "energy_released_eV": {"HSE06": 0.08, "DD-r²SCAN": 0.4, "HISS": 0.33, "r²SCAN": -0.23}, "barrier_rests_on_an_extended_curve_in": "HSE06, DD-r²SCAN, HISS and r²SCAN", "Marcus's_barrier_eV": {"HSE06": 0.25, "DD-r²SCAN": 0.14, "HISS": 0.18, "r²SCAN": 0.39}, "absorbed_light_that_frees_the_carrier_eV": {"HSE06": 1.39, "DD-r²SCAN": 1.76, "HISS": 1.76, "r²SCAN": 0.95}, "doubts_on_the_cross_section": "An attractive centre often captures much faster through its hydrogen-like states.", "direct_multiphonon_cross_section_at_300_K_cm²": {"HSE06": 5e-16, "DD-r²SCAN": 7.2e-14, "HISS": 1.1e-14, "r²SCAN": 1e-18}, "its_range_among_the_hybrids_in_decades": 2.2, "in_HSE06": {"coupling_eV_per_u½Å": 0.15, "coupling_taken_at": "Li_Zn–v_O(0)", "Sommerfeld_factor_at_300_K": 8.9, "coefficient_at_300_K_cm³_per_s": 1.2e-08, "cross_section_cm²": {"150 K": 6.2e-19, "450 K": 4.7e-15}, "its_activation_energy_near_300_K_eV": 0.18}}, "hole_capture": {"reaction": "Li_Zn–v_O(0) + h⁺ → Li_Zn–v_O(+1)", "centre": "neutral", "energy_released_eV": {"HSE06": 2.47, "DD-r²SCAN": 2.95, "HISS": 3.13, "r²SCAN": 1.49}, "barrier_rests_on_an_extended_curve_in": "r²SCAN", "barrier_on_the_curves_eV": {"r²SCAN": 0.02}, "Marcus's_barrier_eV": {"HSE06": 0.37, "DD-r²SCAN": 0.61, "HISS": 0.63, "r²SCAN": 0.04}, "emitted_light_eV": {"HSE06": 1.15, "DD-r²SCAN": 1.59, "HISS": 1.7, "r²SCAN": 0.31}, "its_width_at_0_K_eV": {"HSE06": 0.42, "DD-r²SCAN": 0.43, "HISS": 0.45}, "doubts_on_the_cross_section": "In r²SCAN the curves cross close to the minimum at which the coupling was taken, where a coupling that is linear in the move vanishes, so the cross-section may be off tenfold or more, mostly by being too small.", "direct_multiphonon_cross_section_at_300_K_cm²": {"HSE06": 6.2e-20, "DD-r²SCAN": 1.2e-22, "HISS": 6e-23, "r²SCAN": 3.9e-17}, "its_range_among_the_hybrids_in_decades": 3.0, "in_HSE06": {"coupling_eV_per_u½Å": 0.0062, "coupling_taken_at": "Li_Zn–v_O(0)", "Sommerfeld_factor_at_300_K": 1.0, "coefficient_at_300_K_cm³_per_s": 5.6e-13, "cross_section_cm²": {"150 K": 2.4e-21, "450 K": 4.6e-19}, "its_activation_energy_near_300_K_eV": 0.13}}, "agreement_between_methods": {"the_level_lies": {"in the gap's upper half": "HSE06, DD-r²SCAN and HISS", "outside the gap": "r²SCAN"}, "the_lower_barrier_on_the_curves_is": {"the electron's": "HSE06, DD-r²SCAN and HISS", "the hole's": "r²SCAN"}, "the_electron's_capture_is": {"not inverted": "HSE06, DD-r²SCAN, HISS and r²SCAN"}, "the_hole's_capture_is": {"inverted": "HSE06, DD-r²SCAN, HISS and r²SCAN"}, "range_of_λ_among_the_hybrids_as_percent_of_its_mean": 12}, "atoms_in_HSE06": {"orbital_that_takes_the_carrier": "By Löwdin's projections at x = 0.5 and one k-point, which can make like atoms differ, it has 15% on Zn1 (mostly s), 15% on Zn2 (mostly s), 12% on Zn3 (mostly s) and 9% on Li1 (mostly s), and 14% on the half of the atoms that is furthest from the defect.", "bonds_and_near_distances_that_change_most_Å_from_+1_to_0": ["Zn2–Zn3 4.024 → 3.285", "Zn3–Zn1 4.014 → 3.280", "Zn2–Zn1 3.990 → 3.270", "O9–Zn1 1.881 → 1.941", "Zn2–O8 1.881 → 1.940", "Zn1–O4 1.891 → 1.949", "Zn2–O5 1.892 → 1.948", "Zn1–O6 1.888 → 1.943", "Zn2–O7 1.888 → 1.942"], "shortest_distances_between_a_vacancy's_neighbours_Å": ["Zn–Zn 3.99 → 3.27 (3.24 in the perfect crystal)", "Zn–Zn 4.01 → 3.28 (3.21 in the perfect crystal)", "Zn–Zn 4.02 → 3.28 (3.21 in the perfect crystal)", "Zn–Li 3.94 → 3.56 (3.24 in the perfect crystal)", "Zn–Li 3.95 → 3.57 (3.24 in the perfect crystal)", "Zn–Li 3.97 → 3.56 (3.21 in the perfect crystal)"], "columns": "atom | place at x = 0, in Å from the defect's middle | move to x = 1, in Å | moments at x = 0 and 1, in μB | Bader charges likewise", "nearest_atoms": ["Li1 | 0.98 -0.57 0.38 | -0.07 0.04 -0.02 | 0.00 0.04 | 0.89 0.89", "O1 | 2.25 0.56 -0.37 | 0.01 0.00 0.00 | 0.00 0.01 | -1.35 -1.36", "O2 | 0.65 -2.23 -0.38 | 0.01 0.00 0.01 | 0.00 0.01 | -1.35 -1.36", "O3 | 0.63 -0.37 2.21 | 0.01 0.00 0.01 | 0.00 0.01 | -1.35 -1.36", "Zn1 | -2.96 -0.59 0.39 | 0.32 0.23 -0.15 | 0.00 0.19 | 1.25 1.06", "Zn2 | -0.97 2.87 0.40 | -0.04 -0.39 -0.15 | 0.00 0.19 | 1.25 1.06", "Zn3 | -0.96 0.56 -2.90 | -0.04 0.02 0.46 | 0.00 0.17 | 1.27 1.09", "O4 | -2.60 -0.36 2.23 | 0.01 0.01 -0.04 | 0.00 0.02 | -1.29 -1.30", "O5 | -0.99 2.44 2.24 | 0.00 -0.02 -0.05 | 0.00 0.02 | -1.30 -1.30", "O6 | -4.22 0.58 -0.40 | 0.00 0.00 0.00 | 0.00 0.03 | -1.29 -1.30", "O7 | -2.61 3.37 -0.39 | 0.00 0.00 0.00 | 0.00 0.03 | -1.29 -1.30", "O8 | 0.66 3.38 -0.39 | -0.04 -0.05 0.01 | 0.00 0.02 | -1.29 -1.30", "O9 | -2.59 -2.26 -0.40 | 0.01 0.06 0.02 | 0.00 0.02 | -1.29 -1.30"]}, "curves_in_HSE06": {"columns": "x | Q in u½Å | the cell's energy in eV above its own minimum, of Li_Zn–v_O(+1) | of Li_Zn–v_O(0). Brackets mark a point that the curve leaves out, as one charge's electrons are changing their state there or before it, and a dash one that wasn't obtained.", "points": ["-1.47 | -9.59 | 2.698 | (3.146)", "-1.14 | -7.42 | 1.451 | (1.929)", "-0.77 | -4.99 | 0.614 | (1.115)", "-0.37 | -2.37 | 0.136 | (0.639)", "0.00 | 0.00 | 0.000 | (0.444)", "0.25 | 1.63 | 0.065 | (0.350)", "0.50 | 3.25 | 0.265 | 0.208", "0.75 | 4.88 | 0.611 | 0.063", "1.00 | 6.50 | 1.108 | 0.000", "1.39 | 9.03 | 2.177 | 0.203", "1.65 | 10.76 | 3.081 | 0.625", "1.95 | 12.67 | (4.205) | 1.428", "2.24 | 14.55 | – | 2.654"]}, "host_crystal": {"primitive_cell_Å": ["3.2354 0.0000 0.0000", "-1.6177 2.8020 0.0000", "0.0000 0.0000 5.2115"], "supercell_matrix": [[2, 4, -1], [1, -3, -1], [-4, -3, -1]], "nearest_image_Å": 12.4, "means_over_directions_in_r²SCAN": {"optical_permittivity": 4.36, "static_permittivity": 9.08, "mean_longitudinal_optical_phonon_meV": 70}, "masses_of_one_band_and_valley_in_HSE06": {"electron": {"density_of_states": 0.25, "harmonic_mean": 0.25}, "hole": {"density_of_states": 1.7, "harmonic_mean": 0.7}}}, "notes_on_the_results": {"notes_with_values_in_HSE06_unless_they_name_another_method": ["Li_Zn–v_O(0) is never the lowest charge (a negative U), by at least 0.23 eV: +1 and -1 are equal at 2.24 eV from the valence band's edge.", "In r²SCAN the level lies outside the gap, so one of the two charges would give up its carrier to a band."]}, "run_times": ["HSE06 relaxation and search for lower electronic states in our DFT code, 3 runs (139 atoms): 25 to 28 s each on one H100.", "HSE06 in our DFT code: both charges' relaxations, the points of both curves, and the searches for lower electronic states (139 atoms): 137 s on one H100.", "HSE06 relaxation of the perfect supercell, and band edges in the primitive cell, in our DFT code (140 atoms): 13 s on one H200.", "HSE06 electron–phonon couplings with the band edges in our DFT code (139 atoms): 81 s on one H100.", "DD-r²SCAN in our DFT code: both charges' relaxations, the points of both curves, and the searches for lower electronic states (139 atoms): 178 s on one H100.", "DD-r²SCAN relaxation of the perfect supercell, and band edges in the primitive cell, in our DFT code (140 atoms): 17 s on one H200.", "HISS in our DFT code: both charges' relaxations, the points of both curves, and the searches for lower electronic states (139 atoms): 271 s on one H100.", "HISS relaxation of the perfect supercell, and band edges in the primitive cell, in our DFT code (140 atoms): 26 s on one H200.", "r²SCAN in our DFT code: both charges' relaxations, the points of both curves, and the searches for lower electronic states (139 atoms): 765 s on 32 vCPUs (AMD EPYC 9755).", "r²SCAN relaxation of the perfect supercell, and band edges in the primitive cell, in our DFT code (140 atoms): 12 s on 32 vCPUs (AMD EPYC)."]}